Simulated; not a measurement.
{"formula": "ScRhAu", "space_group": "P6_3/mmc", "property": "Bader charges", "method": {"name": "r²SCAN, with Bader's analysis of the density", "program": "our DFT code", "known_error": "In our tests on over 100 crystals, our DFT code's and VASP's mean charges of an element differed by 0.01 e in the median, and by about 0.3 e at most, in perchlorates, where our DFT code's match a calculation with all the electrons."}, "notes": ["A Bader charge is not an oxidation state: in a salt it's usually smaller, and in an alloy it also counts how the atoms share the space.", "Our own script averages the atoms' charges, and gives any maximum of the density on a bond between two like atoms of a non-metal or metalloid to those atoms.", "Electrons between the atoms, as in an electride, count as an atom's unless the density has a maximum there.", "The values leave out spin–orbit coupling."], "values": {"mean_charges_e": {"Sc": 1.63, "Rh": -0.88, "Au": -0.75}, "mean_basin_volumes_Å3": {"Sc": 9.9, "Rh": 19.7, "Au": 20.6}}, "structure": {"cell": {"a": 4.59, "c": 5.498}, "sites": [["Sc", "2c", "1/3", "2/3", 0.25], ["Rh", "2d", "1/3", "2/3", 0.75], ["Au", "2a", 0, 0, 0]], "relaxed_in": "r²SCAN", "starting_structure": "a calculated one from the Alexandria database"}, "ground_state": {"method": "r²SCAN", "program": "our DFT code", "energy_above_hull_meV_per_atom": 90, "magnetic_order": "none"}, "run_times": {"this_property": ["Our DFT code, r²SCAN single point with Bader charges (6 atoms, 1,089 k-points): 29 s on 4 vCPUs (Intel Xeon)."]}}